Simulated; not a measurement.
{"formula": "RuPd4Pt5", "space_group": "P4/mmm", "property": "magnetocrystalline anisotropy and orbital moments", "method": {"name": "r²SCAN with spin–orbit coupling, in the projected form, by second variation, summed by tetrahedra", "program": "dft", "known_error": "On 20 ferromagnetic metals in our tests, given their measured structures and orders, it had the measured easy direction for 16 and the anisotropy constant within a factor of two for 10, but another order can reverse its sign. r²SCAN has no unique form for spins that can tilt. On 60 random magnets with small cells, in the DFT code but with smearing, older PAW data and coarser k-meshes, the spin–orbit part in its multicollinear form, which we trust less, differed from the projected form's by a median of 21%, and had the other sign for 6. In the projected form, second variation came within 10% of self-consistent runs for 56 of the 58 of those that had both."}, "notes": ["With so heavy an element, second variation can be a third off a self-consistent result.", "The anisotropy is for 0 K, and includes the dipolar energy. We haven't tested the orbital moments against measurements."], "caution": "The crystal's structure or ground state is in some doubt; see the notes after the results.", "structure": {"cell": {"a": 2.754, "c": 19.682}, "sites": [["Ru", "1a", 0, 0, 0], ["Pd", "2g", 0, 0, 0.1972], ["Pd", "2g", 0, 0, 0.3996], ["Pt", "1d", 0.5, 0.5, 0.5], ["Pt", "2h", 0.5, 0.5, 0.0945], ["Pt", "2h", 0.5, 0.5, 0.299]], "relaxed_in": "r²SCAN", "starting_structure": "a calculated one from the Alexandria database"}, "values": {"anisotropy_constant_MJ_per_m3": 0.66, "anisotropy_energy_meV_per_magnetic_atom": 0.12, "easy_axis": "c", "direction_is_clear_of_the_k_point_error": true, "orbital_moments_μB": {"spins along c": {"Pd1": 0.007, "Pd2": 0.002, "Pt1": 0.089, "Pt2": 0.01, "Pt3": 0.054}, "spins along a": {"Pd1": -0.004, "Pd2": -0.018, "Pt1": 0.132, "Pt2": 0.007, "Pt3": 0.09}}}, "ground_state": {"method": "r²SCAN", "program": "dft", "energy_above_hull_meV_per_atom": 10, "magnetic_order": "antiferromagnetic", "kind_of_order_is_decided_in_this_method": false}, "notes_on_the_results": {"notes": ["In the calculated order, spins are parallel out to 11.70 Å, and opposed in 1/9 of the Pt3–Pt3 pairs at 11.77 Å and in none of the Pd2–Pt1 pairs at 12.01 Å. An element's sites are numbered as they come in the structure. The real crystal's pattern can be another.", "Spin–orbit coupling is added to the collinear state by second variation. In r²SCAN the spin moments within atomic spheres are Pd1 ±0.12, Pd2 ±0.29, Pt1 ±0.34, Pt2 ±0.04, Pt3 ±0.20 μB. The magnetic atoms are taken to be those of Pd2, Pt1 and Pt3.", "The easy axis is c. Spins at right angles to it, along a, cost 0.122 meV per magnetic atom more, so K = 0.66 MJ/m³, to within about 0.03 from the k-points and how they are summed.", "In meV per magnetic atom, the energy along a less that along c is made of +0.118 from spin–orbit coupling in second variation with smearing, +0.006 from removing the smearing and −0.002 from the dipolar fields between the atoms (without a sample's shape). Half the change in each element's spin–orbit energy is Ru −0.011, Pd −0.026, Pt −0.010. That splits what two elements cause together equally between them, and would add up to the first part if second order were exact. Here the shares add up to −0.047, which is far from it, so they are at best a rough guide to which element causes the anisotropy.", "Orbital moments are means over a site's atoms, projected on orthogonalised (Löwdin) atomic orbitals, in second variation, and positive where parallel to the atom's spin.", "The dipolar part is summed over the spin density of the run without spin–orbit coupling. It leaves out each atom's field on itself, taking an atom to be all the points that lie nearest to it.", "In its projected form, r²SCAN sees the spin density only along the direction that is being tested, so a tilt of the spins away from that direction has no exchange field.", "By the DFT code's own check, second variation's spin–orbit part may be off even in sign, through terms of higher order in the coupling or too coarse a k-mesh.", "The finest k-mesh has 5,292 points. The directions' energies are summed on it by tetrahedra, which have no smearing but converge more slowly with the k-mesh. The density, the spin and orbital moments and the elements' shares have a Gaussian smearing of 0.1 eV. The PAW data and the cutoff, of 627 eV, are the defaults of the DFT code.", "The remaining notes are on the crystal's structure and ground state.", "The magnetic order is undecided, since the lowest states are too close to rank with confidence. DFT often gives a metal weak moments that the real one lacks, so this one's may not be real.", "The moments vanish in a run with spin–orbit coupling, so the magnetic order that is given may exist only without it."]}, "run_times": {"this_property": ["r²SCAN single point (20 atoms, 196 k-points, spin-polarised): 2.5 min on 8 vCPUs (Intel Xeon).", "NumPy and SciPy, dipolar sum over the spin density: 18 s on 8 vCPUs (Intel Xeon).", "r²SCAN single point with force-theorem magnetic anisotropy, continued from the converged state, 3 runs (20 atoms, 196 k-points, spin-polarised): from 3.6 min to 27 min (5,292-point k-mesh for the non-self-consistent bands) on 8 vCPUs (Intel Xeon), summing to 46 min.", "Together these used 6.5 vCPU-hours."]}}